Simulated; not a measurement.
{"formula": "Bi2Se3", "space_group": "Pnma", "property": "point defect", "of": {"defect": "Se vacancy", "site": ["Se", "4c", 0.2161, 0.25, 0.3027]}, "method": {"name": "r²SCAN+rVV10 supercell at one k-point, searched from several starting structures in PBEsol, corrected for its size, and set against HSE06's band edges", "program": "VASP 6.6.1, with our DFT code for the band edges and the permittivity, and pydefect 0.10.1 for the correction", "known_error": "Seven anion vacancies' levels were 0.6 eV from measured ones on average; formation energies were 0.5 eV off for Schottky and Frenkel pairs, nearly all in halides, and a like calculation of neutral oxygen vacancies was 0.8 eV off."}, "notes": ["Charges from +2 to 0 were calculated, in a supercell of 60 atoms whose images lie 11.5 Å apart. There, at one mean-value k-point, away from Γ, VASP relaxed nine defect structures with PBEsol, and then, with r²SCAN+rVV10, the best at each charge that the defect held. A relaxation stops, often at its first step in the second functional, once it is predicted to gain under 4 meV more in the first or 8 meV in the second, and that gain is counted. One that runs out of steps may have up to 50 meV left. The size correction (after Kumagai and Oba) uses a static permittivity of 19 to 109 by axis. Of three sites it is on the one that is lowest at a charge of +2, by 0.17 and 0.48 eV in PBEsol. Its other charges were started only there, and on another site its levels may differ.", "The remaining notes are on the crystal's structure and ground state.", "A real form can lie above another if it is made at high pressure or temperature. DFT can also misrank two forms, as r²SCAN puts rutile above anatase, and hcp Co above bcc.", "Without spin–orbit coupling, the gap in r²SCAN+rVV10 of a compound of Pb, Bi or Po can be far wider than the real one, as it is in PbTe and Bi₂Te₃.", "With spin–orbit coupling a gap in r²SCAN+rVV10 is usually too narrow, so it needn't be nearer the real one than the gap without."], "caution": "Some of these results are doubtful; see the notes after them.", "values": {"host_band_gap_eV": 1.53, "stable_charges": [2, 0], "further_charges_may_be_stable": true, "transition_levels": [{"charges": "+2/0", "above_valence_band_eV": 1.18, "below_conduction_band_eV": 0.35}], "formation_energy_with_fermi_level_at_valence_band_top_eV": {"+2": -1.22, "0": 1.14}, "formation_energy_with_fermi_level_in_mid_gap_eV": 0.31, "growth_for_these_energies": {"favours_the_defect": "most", "chemical_potentials_from_elements_at_0_K_eV": {"Se": -0.68}, "in_equilibrium_with": ["solid Bi₈Se₉ from the Materials Project"]}, "opposite_growth": {"chemical_potentials_from_elements_at_0_K_eV": {"Se": 0.0}, "in_equilibrium_with": ["elemental Se"], "adds_to_formation_energy_eV": 0.68}}, "structure": {"cell": {"a": 11.963, "b": 4.121, "c": 11.541}, "sites": [["Bi", "4c", 0.0147, 0.25, 0.171], ["Bi", "4c", 0.3449, 0.25, 0.9614], ["Se", "4c", 0.0534, 0.25, 0.633], ["Se", "4c", 0.2161, 0.25, 0.3027], ["Se", "4c", 0.3745, 0.25, 0.5531]], "relaxed_in": "r²SCAN+rVV10", "starting_structure": "a measured one from the Crystallography Open Database"}, "ground_state": {"method": "r²SCAN+rVV10", "program": "our DFT code", "energy_above_hull_meV_per_atom": 11, "magnetic_order": "none"}, "notes_on_the_results": {"notes": ["Aligned by the mean electrostatic potential, HSE06's valence-band top lies 0.19 eV below r²SCAN+rVV10's, and its conduction-band bottom 0.08 eV above r²SCAN+rVV10's, whose gap is 1.26 eV with the supercell's settings. These values leave out spin–orbit coupling, which narrows the ground state's gap by 0.48 eV. Unless it is said below, a deep level stays put while those edges move, so its depth changes by that edge's shift.", "The level (+2/0) takes more than one electron at once (negative U), and there the charge +1 lies 0.34 eV higher by a hydrogen-like estimate.", "At a charge of +2, its 3 nearest Bi (at first 2.85 Å away) move about 0.35 Å outwards, and its nearest Se (at first 3.46 Å away) moves about 0.15 Å inwards. At a charge of 0, its 3 nearest Bi (at first 2.85 Å away) move by up to 0.2 Å outwards and 0.6 Å inwards, and its nearest Se (at first 3.46 Å away) moves about 0.1 Å inwards.", "No run was made at a negative charge, since the search stops where PBEsol shows no level of the defect's own for more electrons, so such a state isn't ruled out.", "With the Fermi level at the conduction-band bottom, Bi on Se's site and a distant vacancy of Bi together cost 1.0 eV less, so there this vacancy may turn into such a pair. A separate search, for the crystal's doping limits, found this defect lower, with a formation energy at the valence-band top of 2.48 eV at a charge of −1 and 3.46 eV at −2, though perhaps on another site. So a stable charge or a level may be missing or wrong here.", "With the Fermi level less than 0.61 eV above the valence-band top its energy is below zero, so it would form until it had pushed the Fermi level back.", "The remaining notes are on the crystal's structure and ground state.", "The crystal lies 11 meV per atom above another structure of this formula, a measured one (COD 9011965) in space group R-3m.", "The ground state's band edges weren't searched for again with spin–orbit coupling, so its gap with that may be too wide."]}, "run_times": {"this_property": ["Our DFT code, r²SCAN single point (20 atoms, 20 k-points): 21 s on 4 vCPUs (AMD EPYC).", "Our DFT code, r²SCAN single point (20 atoms, 84 k-points): 16 s on 16 vCPUs (AMD EPYC).", "Our DFT code, r²SCAN single point with band energies, 4 runs (20 atoms, 20 k-points): from 13 s (bands at 22 k-points) to 20 s (bands at 55 k-points) on 16 vCPUs (AMD EPYC), summing to 68 s.", "Our DFT code, r²SCAN single point with band energies (20 atoms, 32 k-points, bands at 4 k-points): 22 s on 4 vCPUs (AMD EPYC).", "Our DFT code, HSE06 single point with band energies (20 atoms, 32 k-points, bands at 5 k-points): 4.8 min on 32 vCPUs (AMD EPYC).", "Our DFT code, r²SCAN DFPT Γ-point phonons, permittivity and Born charges with their ground state (20 atoms, 40 k-points, further k-points of its own for the field's response): 4.8 min on 16 vCPUs (AMD EPYC).", "pydefect, finite-size charge corrections, 7 runs: 2 to 3 s each on 4 vCPUs (AMD EPYC), summing to 18 s.", "Its runs, timed or not, include those on the perfect crystal, and any on an element, but not those behind its hull of competing phases."]}}